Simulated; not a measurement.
{"formula": "FeGe", "space_group": "P6/mmm", "property": "relaxed structure and ground state", "method": {"name": "MS2", "program": "VASP 6.6.1", "in_general": "The crystal is relaxed with density functional theory in VASP, a plane-wave PAW code, using MS2, a meta-GGA functional, with spin. DFT starts from a learned potential's guess (PET-MAD or PET-OMat) where that lies near the starting structure, and from the starting structure too where the guess goes far. A few collinear magnetic orders are tried wherever a moment survives, and the relaxation keeps the starting symmetry unless such an order lowers it. All this is at 0 K, for perfectly ordered crystals, without zero-point energy, spin–orbit coupling, a Hubbard U or long-range dispersion forces. VASP gives the energies, forces and stresses, and our own optimiser moves the atoms and the cell, with the stress corrected for the finite cutoff. In our tests, runs on one structure settled in states up to 0.17 eV per atom apart, and volumes were up to 8% too small.", "caveats": ["In our tests on magnetic metals, MS2's runs in VASP on one structure settled in states up to 0.17 eV per atom apart."]}, "values": {"volume_Å3_per_atom": 13.86, "density_g_per_cm3": 7.7, "formation_energy_eV_per_atom": -0.172, "band_gap_eV": 0.0, "magnetic_order": "antiferromagnetic", "net_spin_moment_μB_per_formula_unit": 0.0, "largest_atomic_spin_moment_μB": 1.31}, "structure": {"cell": {"a": 4.879, "c": 4.035}, "sites": [["Fe", "3f", 0.5, 0, 0], ["Ge", "1a", 0, 0, 0], ["Ge", "2d", "1/3", "2/3", 0.5]], "relaxed_in": "MS2", "starting_structure": "a calculated one from the Materials Project", "before_relaxation": {"space_group": "P6/mmm", "cell": {"a": 4.998, "c": 4.116}, "sites": [["Fe", "3f", 0.5, 0, 0], ["Ge", "1a", 0, 0, 0], ["Ge", "2d", "1/3", "2/3", 0.5]]}}, "notes_on_the_results": {"notes": ["Relaxed FeGe: space group P6/mmm, 6 atoms in the primitive cell, 13.86 Å³ per atom, 7.70 g/cm³", "Neighbours: Fe has 4 Fe at 2.44 Å and 6 Ge (2 at 2.44 and 4 at 2.46 Å). Ge1 has 6 Fe at 2.44 Å. Ge2 has 6 Fe at 2.46 Å and 3 Ge at 2.82 Å.", "Formation energy: −0.172 eV per atom, from ferromagnetic bcc Fe (space group Im-3m) and Ge (space group Fd-3m).", "Magnetism: antiferromagnetic, with no net moment. Spins are parallel out to 2.44 Å, and opposed in all of the Fe–Fe pairs at 4.03 Å and in none at 4.23 Å. The spins form alternating (001) layers, 4.0 Å apart. The moments within atomic spheres, whose radii are about 0.4 of each atom's shortest bond and so grow with it, are Fe ±1.31, Ge1 ±0.09 μB.", "This is the lowest state found from 14 collinear starts. On the structure relaxed from parallel spins, rougher runs with fewer k-points give the states these energies in meV per Fe, by the share of Fe–Fe pairs that are opposed: this order (none at 2.44 Å and all at 4.03 Å), −26; parallel, 0; 1/3 at 2.44 Å and all at 4.03 Å, +109; 1/3 at 2.44 Å and none at 4.03 Å (1.6 μB on Fe), +153. With each relaxed and with the full k-points, this state lies 23 meV per Fe below parallel spins. The list leaves out further states, from +153 up.", "Band gap (MS2): none, so it is a metal. The density of states at the Fermi level, averaged over about 0.1 eV, is 0.37 per eV per atom."]}, "run_times": {"this_calculation": ["VASP, MS2 single point, 11 runs: from 3.6 min (6 atoms, 392 k-points, light settings) to 1.9 h (6 atoms, 640 k-points, spin-polarised) on 4 vCPUs, summing to 7.5 h.", "VASP, MS2 single point, 9 runs (12 atoms, spin-polarised): from 11 min (320 k-points) to 3.3 h (144 k-points, light settings) on 16 vCPUs, summing to 14 h.", "The learned potential PET-OMat, finite-difference Hessian to precondition DFT's relaxation, 6 runs: from 6 s to 18 s (both of those: 6 atoms) on 4 vCPUs, summing to 72 s.", "VASP, MS2 relaxation, 5 runs (spin-polarised): from 12 min (6 atoms, 288 k-points, 4 steps) to 31 min (12 atoms, 320 k-points, 3 steps) on 16 vCPUs, summing to 99 min.", "VASP, MS2 relaxation, unfinished (12 atoms, 144 k-points, spin-polarised): 6.0 h on 16 vCPUs (AMD EPYC).", "VASP, MS2 single point with band energies (12 atoms, 320 k-points, bands at 88 k-points, spin-polarised): 65 min on 16 vCPUs (AMD EPYC).", "Together these used 391 vCPU-hours."]}}